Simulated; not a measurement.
{"material": "5 layers of WSe₂, stacked as AbA CaC AbA CaC AbA", "series": ["5 layers of WSe₂: the stacking changes", "WSe₂ in alternating (ABA) stacking: the number of layers changes"], "method": "Plane-wave PAW DFT in VASP, with static nuclei and a dipole correction, for a free-standing stack. It's relaxed in r²SCAN+rVV10 at 380 eV and 12×12 k-points, and again in each of rev-vdW-DF2, optB86b-vdW and LDA, on that method's own lattice. The lattice is the lone layer's. HSE06-D3(BJ) gives single points on the r²SCAN+rVV10 structures, at 350 eV and 6×6 k-points. Levels are generalised Kohn–Sham ones, on the mesh and the lines of symmetry, or for HSE06 on its mesh and at the main method's edges and valleys. Spin–orbit coupling is left out unless it's named, and starts with spin were tried in r²SCAN+rVV10. Each layer's type of structure is assumed, and it may never have been made in that form. The stacking is chosen, and keeps its threefold symmetry. It needn't be the lowest. The FFT grids are set by hand, so that compared runs share them, and VASP warns wherever one is under its accurate size.", "definitions": "A stacking's letters are its planes' sites from the bottom, with capitals for the anions and a space between layers. Two layers are parallel if the sites run the same way from the first plane of each to its second. The binding energy is against the layers alone on the same lattice, per area of one interface, and a spacing is between the facing planes of atoms. The potential's step is the electrostatic potential in the vacuum above less that below, and so is positive where the dipole points up. An electron's vacuum level is that much higher below than above. The polarisation is the dipole per area, which is ε₀ times the step. The moved electrons are those that cross the middle of a gap as the layers are put together.", "known_errors": ["Against measurements, r²SCAN+rVV10's mean absolute error, as a share of their mean, is 16% for the steps of BN's and four dichalcogenides' parallel stacks of 2 to 6 layers (chiefly Wang et al., arXiv:2108.07659, and Cao et al., arXiv:2407.20303; 14 values, mostly too low; 18% in changes between like cases, with 13 of 16 the right way; mark met); 0.3% for hexagonal layers' lattice constants, against their bulk crystals' (11 values, mostly too high; 2.2% in changes between like cases, with 53 of 53 the right way; mark met); 1.6% for the distances between layers' middles, against their bulk crystals' (13 values, mostly too high; 3.4% in changes between like cases, with 67 of 67 the right way; mark met). The marks are our own, and were set beforehand.", "r²SCAN+rVV10's steps are 10% off measured ones in bilayers and 20% in thicker stacks, for BN and dichalcogenides. It puts MoS₂'s above those of WS₂, MoSe₂ and WSe₂, where the one study of all four puts it lowest.", "The LDA has no long-range dispersion. Its binding energies in an early sample of bilayers differ from r²SCAN+rVV10's by 34% (144 cases, mostly below, and 50% at worst).", "Band edges and gaps weren't checked against measurements. These methods' gaps, HSE06's included, are usually under a free layer's quasiparticle gap."], "layers": [{"layer": "WSe₂", "structure": "trigonal prismatic (H)", "r²SCAN+rVV10": {"own_lattice_constant_A": 3.303, "strain_percent": 0.0, "size_of_its_own_step_V": 0.0}}], "each_layer_against_the_one_below": ["parallel", "parallel", "parallel", "parallel"], "lattice_constant_A": {"r²SCAN+rVV10": 3.303, "rev-vdW-DF2": 3.299, "optB86b-vdW": 3.297, "LDA": 3.252}, "binding_energy_meV_per_A2": {"r²SCAN+rVV10": 21.87, "LDA": 12.43}, "spacings_from_the_bottom_A": {"r²SCAN+rVV10": [3.279, 3.27, 3.27, 3.279], "rev-vdW-DF2": [3.186, 3.186, 3.186, 3.186], "optB86b-vdW": [3.199, 3.198, 3.198, 3.199], "LDA": [3.081, 3.088, 3.088, 3.081]}, "potential's_step_mV": {"r²SCAN+rVV10": 0.0, "rev-vdW-DF2": 0.0, "optB86b-vdW": 0.0, "LDA": 0.0, "HSE06-D3(BJ)": 0.0}, "methods_agree_on_its_sign": "too small to tell", "polarisation_pC_per_m": {"r²SCAN+rVV10": 0.0, "rev-vdW-DF2": 0.0, "optB86b-vdW": 0.0, "LDA": 0.0, "HSE06-D3(BJ)": 0.0}, "rise_of_the_mean_potential_at_the_atoms_from_each_layer_to_the_next_mV": {"r²SCAN+rVV10": [53.6, -46.2, 46.2, -53.6], "rev-vdW-DF2": [60.7, -50.0, 50.0, -60.7], "rev-vdW-DF2 with spin–orbit coupling": [59.8, -49.1, 49.1, -59.8], "optB86b-vdW": [57.2, -47.5, 47.5, -57.2], "LDA": [76.1, -60.9, 60.9, -76.1], "HSE06": [51.2, -43.7, 43.7, -51.2]}, "electrons_moved_up_across_each_gap_1e12_per_cm2": {"r²SCAN+rVV10": [-1.51, 1.48, -1.48, 1.51]}, "gap_eV": {"r²SCAN+rVV10": 1.252, "rev-vdW-DF2": 1.062, "rev-vdW-DF2 with spin–orbit coupling": 0.908, "optB86b-vdW": 1.088, "LDA": 0.983, "HSE06": 1.644}, "valence_and_conduction_edges_against_the_vacuum_above_eV": {"r²SCAN+rVV10": [-5.088, -3.836], "rev-vdW-DF2": [-5.113, -4.05], "rev-vdW-DF2 with spin–orbit coupling": [-5.058, -4.151], "optB86b-vdW": [-5.075, -3.987], "LDA": [-5.099, -4.117], "HSE06": [-5.261, -3.617]}, "their_places": {"r²SCAN+rVV10": ["Γ, with 5%, 24%, 40%, 24% and 5% on the layers from the bottom", "0.56 of the way from Γ to K, with 8%, 27%, 29%, 27% and 8% on the layers from the bottom"], "rev-vdW-DF2 with spin–orbit coupling": ["Γ, with 5%, 25%, 40%, 25% and 5% on the layers from the bottom", "0.56 of the way from Γ to K, with 9%, 28%, 27%, 28% and 9% on the layers from the bottom"], "HSE06": ["Γ, with 5%, 25%, 40%, 25% and 5% on the layers from the bottom", "0.56 of the way from Γ to K, with 8%, 27%, 29%, 27% and 8% on the layers from the bottom"]}, "r²SCAN+rVV10_structure": {"cell_A": [[2.8606, -1.6516, 0.0], [2.8606, 1.6516, 0.0], [0.0, 0.0, 44.0]], "fractional_positions": {"Se": "0.0000 0.0000 0.1617; 0.0000 0.0000 0.2375; 0.6667 0.6667 0.3120; 0.6667 0.6667 0.3878; 0.0000 0.0000 0.4621; 0.0000 0.0000 0.5379; 0.6667 0.6667 0.6122; 0.6667 0.6667 0.6880; 0.0000 0.0000 0.7625; 0.0000 0.0000 0.8383", "W": "0.3333 0.3333 0.1996; 0.0000 0.0000 0.3499; 0.3333 0.3333 0.5000; 0.0000 0.0000 0.6501; 0.3333 0.3333 0.8004"}}, "run_times": ["r²SCAN+rVV10 relaxation in VASP, 3 runs (3 atoms): 64 to 112 s each on 8 vCPUs (AMD EPYC).", "r²SCAN+rVV10 relaxation in VASP (15 atoms): 582 s on 16 vCPUs (AMD EPYC).", "r²SCAN+rVV10 single point and bands in VASP (15 atoms): 283 s on 32 vCPUs (Intel Xeon).", "rev-vdW-DF2 relaxation in VASP, 2 runs (3 atoms): 71 to 74 s each on 8 vCPUs (AMD EPYC).", "rev-vdW-DF2 relaxation in VASP (15 atoms): 402 s on 16 vCPUs (AMD EPYC).", "rev-vdW-DF2 single point and bands in VASP (15 atoms): 416 s on 16 vCPUs (AMD EPYC).", "rev-vdW-DF2 single point and bands with spin–orbit coupling in VASP (15 atoms): 1,136 s on 32 vCPUs (AMD EPYC).", "optB86b-vdW relaxation in VASP, 2 runs (3 atoms): 71 to 81 s each on 8 vCPUs (AMD EPYC, Intel Xeon).", "optB86b-vdW relaxation in VASP (15 atoms): 319 s on 16 vCPUs (AMD EPYC).", "optB86b-vdW single point and bands in VASP (15 atoms): 232 s on 16 vCPUs (AMD EPYC).", "LDA relaxation in VASP, 2 runs (3 atoms): 26 to 29 s each on 8 vCPUs (AMD EPYC).", "LDA relaxation in VASP (15 atoms): 339 s on 16 vCPUs (AMD EPYC).", "LDA single point and bands in VASP (15 atoms): 208 s on 16 vCPUs (Intel Xeon).", "r²SCAN+rVV10 single points with spin in VASP (15 atoms): 1,340 s on 16 vCPUs (AMD EPYC).", "r²SCAN+rVV10 single points of the layers, together and alone, in VASP (15 atoms): 543 s on 16 vCPUs (AMD EPYC).", "HSE06-D3(BJ) single point in VASP (15 atoms): 2,483 s on 32 vCPUs (AMD EPYC)."]}